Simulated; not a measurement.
{"formula": "Sr2Pd4Sn3Si", "space_group": "P-4m2", "property": "orbital make-up of the electronic states", "method": {"name": "r²SCAN, with Löwdin's projections of the states", "program": "our DFT code", "known_error": "In our tests on 61 crystals, our DFT code and VASP agreed within 0.05 eV on a centre and 1 point on a share nine times in ten, but another choice of orbitals often changes a share by 10 to 60% of itself, and typically moves a centre by 0.1 eV, or by 0.3 for an early metal's d and 0.7 for a metal's p."}, "notes": ["Our DFT code projects the states on free atoms' orbitals, made orthogonal by Löwdin's method, and our own script averages over energy, so counts and shares are approximate.", "A shell's centre is the mean energy of the middle 80% of its filled states, over all its element's atoms, and its marks are the means around their 10% and 90% points. Its count includes its share of the bonds, so a formally empty shell has one too.", "Energies are from the Fermi level, and states are counted down to −12 eV, or −17 for Sn 5s, Sn 5p and Si 3p. A shell may have gaps between its marks, so its centre is a mean and needn't be a level. Weight in a distant band can pull a mark far out, and the centre too.", "Densities of states are of both spins, and are converged to about 5%, except beside narrow peaks and in dips. Those at the Fermi level are averaged over about 0.1 eV, so beside a steep edge they take in its tail.", "The rest of the states lies in shells that aren't named, such as most elements' outer s, or in no orbital, as between the atoms. Most metals' empty p shells aren't projected on, so their neighbours' counts and shares take in part of that weight.", "The empty d shell of Sr is projected on for the shares, and not for the counts.", "The d shell of Sr is wide enough to take in part of the neighbours' states, so its weight at the Fermi level can be too high.", "These states are calculated without spin–orbit coupling, which would split Sn 5p."], "structure": {"cell": {"a": 4.56, "c": 10.67}, "sites": [["Sr", "2g", 0, 0.5, 0.2544], ["Pd", "1a", 0, 0, 0], ["Pd", "1b", 0.5, 0.5, 0], ["Pd", "2g", 0, 0.5, 0.6179], ["Sn", "1c", 0.5, 0.5, 0.5], ["Sn", "2g", 0, 0.5, 0.872], ["Si", "1d", 0, 0, 0.5]], "relaxed_in": "r²SCAN", "starting_structure": "a calculated one from the Alexandria database"}, "values": {"filled_shells": {"Pd 4d": {"electrons_per_atom": 9.4, "centre_eV": -3.38, "lower_mark_eV": -4.6, "upper_mark_eV": -2.0}, "Sn 5s": {"electrons_per_atom": 1.5, "centre_eV": -7.56, "lower_mark_eV": -9.1, "upper_mark_eV": -2.1}, "Sn 5p": {"electrons_per_atom": 2.9, "centre_eV": -2.75, "lower_mark_eV": -5.0, "upper_mark_eV": -0.4}, "Si 3p": {"electrons_per_atom": 3.0, "centre_eV": -2.82, "lower_mark_eV": -5.9, "upper_mark_eV": -0.5}}, "states_at_the_fermi_level_per_eV_per_atom": 0.45, "mean_states_per_eV_per_atom_in_ranges_from_the_fermi_level": {"−1.5 to 0 eV": 0.51, "−0.3 to 0 eV": 0.5, "0 to 0.3 eV": 0.42, "0 to 1.5 eV": 0.39}, "shares_at_the_fermi_level_percent": {"Sn 5p": 37, "Pd 4d": 22, "Sr 4d": 19, "Si 3p": 10, "Sn 5s": 4, "the rest": 9}, "states_at_the_fermi_level_per_eV_per_atom_of_its_element": {"Sr 4d": 0.43, "Pd 4d": 0.25, "Sn 5s": 0.053, "Sn 5p": 0.55, "Si 3p": 0.44}}, "ground_state": {"method": "r²SCAN", "program": "our DFT code", "energy_above_hull_meV_per_atom": 57, "magnetic_order": "none"}, "notes_on_the_results": {"notes": ["Within 1.5 eV of the Fermi level the density of states, per eV and atom and averaged over about 0.1 eV, is highest (0.64) at −0.65 eV. Within 1.5 eV of the Fermi level it is lowest (0.28) at the upper end of that range."]}, "run_times": {"this_property": ["Our DFT code, r²SCAN single point with density of states, 2 runs (10 atoms, 256 k-points, 1,350-point k-mesh for the density of states): 36 to 41 s each on 16 vCPUs (AMD EPYC).", "Of these, the runs added for the analysis of the shells (methods run: r²SCAN) used 9.6 vCPU-minutes.", "Of these, the runs added for the analysis of the Fermi level (methods run: r²SCAN) used 11 vCPU-minutes.", "A calculation may also rest on runs that weren't added for it."]}}